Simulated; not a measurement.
{"formula": "Y6Zn2Ga", "space_group": "Immm", "property": "magnetic ground state among collinear orders", "method": {"name": "r²SCAN", "program": "dft", "known_error": "On metals with no moment on V to Ni or in an f shell in our tests, it told rightly whether a magnet has a net moment or is an antiferromagnet in 4 of 7, gave moments to 7 of 18 that have no magnetic order, and made weak magnets' moments several times too large. Its competing phases and elements may have used any of our builds. Put on one zero, their energies agreed within 0.13 meV per atom in nine of ten, but about one magnetic run in fifty ended in another state."}, "structure": {"cell": {"a": 9.744, "b": 9.809, "c": 10.04}, "sites": [["Y", "8l", 0, 0.21, 0.1783], ["Y", "8m", 0.3041, 0, 0.2413], ["Y", "8n", 0.3226, 0.2681, 0], ["Zn", "4e", 0.1385, 0, 0], ["Zn", "4i", 0, 0, 0.3763], ["Ga", "2b", 0, 0.5, 0.5], ["Ga", "2d", 0.5, 0, 0.5]], "relaxed_in": "r²SCAN", "starting_structure": "a calculated one from the Alexandria database"}, "values": {"magnetic_order": "none", "kind_of_order_is_decided_in_this_method": true, "net_moment_μB_per_formula_unit": 0.0}, "ground_state": {"method": "r²SCAN", "program": "dft", "energy_above_hull_meV_per_atom": 51}, "notes_on_the_results": {"notes": ["No lower state came from starting with parallel or opposed spins."]}}